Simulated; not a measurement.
{"formula": "As4S4", "space_group": "C2/c", "property": "band gap", "method": {"name": "HSE06, without phonons or spin–orbit coupling, but for the values that name the coupling", "program": "dft", "known_error": ""}, "notes": ["HSE06's band edges were sought on its k-mesh, at points where the ground state's bands lie at or near their edges, and where its own levels pointed to a narrower gap. So a place that symmetry doesn't fix is usually taken from those bands, and is only rough.", "Coordinates of k are in the reciprocal axes of the conventional cell."], "structure": {"cell": {"a": 9.956, "b": 9.287, "c": 8.893, "beta": 102.72}, "sites": [["As", "8f", 0.0027, 0.2048, 0.4462], ["As", "8f", 0.1622, 0.4038, 0.3735], ["S", "4e", 0, 0.0528, 0.25], ["S", "4e", 0, 0.5564, 0.25], ["S", "8f", 0.2015, 0.3047, 0.1587]], "relaxed_in": "r²SCAN+rVV10", "starting_structure": "a measured one from the Crystallography Open Database"}, "values": {"band_gap_eV": 2.37, "gap_type": "indirect", "valence_top_at": "Γ", "conduction_bottom_at": "near k = (0.65, 0, −0.56)", "least_direct_gap_eV": 2.53, "least_direct_gap_at": "Γ", "band_gap_with_spin_orbit_eV": 2.37}, "measured": ["Measured on AsS (P21/c): band gap 2.4 eV (single crystal, photoconductivity threshold).", "Measured on AsS (realgar, P21/c): band gap 2.5 eV."], "ground_state": {"method": "r²SCAN+rVV10", "program": "dft", "energy_above_hull_meV_per_atom": 0, "band_gap_eV": 1.86, "magnetic_order": "none"}, "notes_on_the_results": {"notes": ["Spin–orbit coupling doesn't change the gap in r²SCAN on this structure, and so is taken not to change HSE06's."]}, "run_times": {"this_property": ["HSE06 single point with band energies (16 atoms, 30 k-points, bands at 8 k-points): 32 s on 16 vCPUs (AMD EPYC).", "r²SCAN single point, 2 runs (16 atoms): 5 s (24 k-points) and 18 s (120 k-points) on 4 vCPUs (Intel Xeon 6975P-C).", "r²SCAN single point with band energies, 4 runs (16 atoms, 24 k-points): from 18 s (bands at 15 k-points) to 43 s (bands at 79 k-points) on 4 vCPUs, summing to 2.1 min.", "r²SCAN+SOC single point with band energies (16 atoms, 24 k-points, with a search for the band edges over many further k-points): 19 s on 16 vCPUs (AMD EPYC).", "Together these used 23 vCPU-minutes.", "Of these, the runs added for a study of the band edges with spin–orbit coupling (methods run: r²SCAN, r²SCAN+SOC) used 15 vCPU-minutes.", "A calculation may also rest on runs that weren't added for it."]}}